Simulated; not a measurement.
{"series": "Binding of NH₃, to give Ir(III) with n × ammonia, at a net charge of +3", "what_changes": "the number of ligands, n", "about": "These values are gathered from the members' own records, and the series may have further members that aren't given here. A pair of members is compared in the methods that have both. The methods disagree on it if two put it in opposite orders, each by more than any stated margin, and it's otherwise too close to tell if one is within that margin. Signs are counted likewise. A percentage is null where the mean size is within the margin. Agreement between methods doesn't show that they're right.", "quantities": [{"quantity": "log₁₀ K of binding, with 12 outer waters", "methods_and_checks": ["Single points in def2-TZVPD and SMD water, with any CCSD(T) in a local approximation (DLPNO) and near its basis limit, on B3LYP-D4's structures and vibrations of the lowest forms that a learned potential proposed, at 25 °C. Any CCSD(T) has ωB97M-V's outer waters. All methods share their arrangements, which scatter by about 6 kJ/mol a solute, so small differences between members may be chance. Against 553 binding constants that were measured, or follow from measured constants, ωB97M-V's values with 12 outer waters were 2.5 powers of ten off on average (50% of their mean size), with a mean error of +1.8. The other methods' average misses were: PBE0-D3(BJ) 3.3, r²SCAN-D4 2.9, CCSD(T) 2.5 (on 131). Between like-charged cases that differ only in the ion or the ligand, the 2741 changes were off by 67% of their measured mean size, and 92% of the 1754 of a power of ten or more had the right sign. Within one oxidation state, the 2708 changes were off by 67% of their measured mean size, and 92% of the 1736 of a power of ten or more had the right sign. The check of ωB97M-V, whose marks were 2 powers of ten, 50% and 85%, was missed."], "members": [{"member": "n = 1", "note": "[Ir(H₂O)₆]³⁺ + NH₃ ⇌ [Ir(NH₃)(H₂O)₅]³⁺ + H₂O.", "ωB97M-V": 12.0, "PBE0-D3(BJ)": 12.8, "r²SCAN-D4": 11.9, "CCSD(T)": 13.2}, {"member": "n = 2", "note": "[Ir(NH₃)(H₂O)₅]³⁺ + NH₃ ⇌ [Ir(NH₃)₂(H₂O)₄]³⁺ + H₂O.", "ωB97M-V": 10.9, "PBE0-D3(BJ)": 11.2, "r²SCAN-D4": 10.4, "CCSD(T)": 12.0}, {"member": "n = 3", "note": "[Ir(NH₃)₂(H₂O)₄]³⁺ + NH₃ ⇌ [Ir(NH₃)₃(H₂O)₃]³⁺ + H₂O.", "ωB97M-V": 11.8, "PBE0-D3(BJ)": 11.8, "r²SCAN-D4": 10.4, "CCSD(T)": 12.7}, {"member": "n = 4", "note": "[Ir(NH₃)₃(H₂O)₃]³⁺ + NH₃ ⇌ [Ir(NH₃)₄(H₂O)₂]³⁺ + H₂O.", "ωB97M-V": 8.5, "PBE0-D3(BJ)": 9.2, "r²SCAN-D4": 9.1, "CCSD(T)": 9.4}, {"member": "n = 5", "note": "[Ir(NH₃)₄(H₂O)₂]³⁺ + NH₃ ⇌ [Ir(NH₃)₅(H₂O)]³⁺ + H₂O.", "ωB97M-V": 10.8, "PBE0-D3(BJ)": 10.9, "r²SCAN-D4": 9.7, "CCSD(T)": 11.6}, {"member": "n = 6", "note": "[Ir(NH₃)₅(H₂O)]³⁺ + NH₃ ⇌ [Ir(NH₃)₆]³⁺ + H₂O.", "ωB97M-V": 7.6, "PBE0-D3(BJ)": 8.0, "r²SCAN-D4": 6.4, "CCSD(T)": 8.4}], "agreement": {"margin": 0.5, "all methods": {"on_each_member's_sign": {"agree": 6, "disagree": 0}, "on_each_pair's_order": {"agree": 12, "disagree": 0, "too_close_to_tell": 3}}, "PBE0-D3(BJ) against ωB97M-V": {"on_each_member's_sign": {"agree": 6, "disagree": 0}, "on_each_pair's_order": {"agree": 13, "disagree": 0, "too_close_to_tell": 2}, "mean_difference": 0.383, "mean_absolute_difference_as_percent_of_the_mean_size": 3.7, "mean_absolute_difference_in_changes_between_members_as_percent_of_their_mean_size": 18.4}, "r²SCAN-D4 against ωB97M-V": {"on_each_member's_sign": {"agree": 6, "disagree": 0}, "on_each_pair's_order": {"agree": 12, "disagree": 0, "too_close_to_tell": 3}, "mean_difference": -0.617, "mean_absolute_difference_as_percent_of_the_mean_size": 8.0, "mean_absolute_difference_in_changes_between_members_as_percent_of_their_mean_size": 43.4}, "CCSD(T) against ωB97M-V": {"on_each_member's_sign": {"agree": 6, "disagree": 0}, "on_each_pair's_order": {"agree": 13, "disagree": 0, "too_close_to_tell": 2}, "mean_difference": 0.95, "mean_absolute_difference_as_percent_of_the_mean_size": 9.3, "mean_absolute_difference_in_changes_between_members_as_percent_of_their_mean_size": 9.1}}}, {"quantity": "log₁₀ K of binding, with no outer waters", "methods_and_checks": ["Single points in def2-TZVPD and SMD water, with any CCSD(T) in a local approximation (DLPNO) and near its basis limit, on B3LYP-D4's structures and vibrations of the lowest forms that a learned potential proposed, at 25 °C. Each species' form was chosen by ωB97M-V, allowing for outer waters, and so needn't be its lowest without them, or in another method. Against 553 binding constants that were measured, or follow from measured constants, ωB97M-V's values with no outer waters were 9.3 powers of ten off on average (185% of their mean size), with a mean error of +9.3. The other methods' average misses were: PBE0-D3(BJ) 10.0, r²SCAN-D4 10.1, LC-ωPBE-D3(BJ) 10.4, CCSD(T) 9.1 (on 188). Between like-charged cases that differ only in the ion or the ligand, the 2741 changes were off by 121% of their measured mean size, and 93% of the 1754 of a power of ten or more had the right sign. Within one oxidation state, the 2708 changes were off by 120% of their measured mean size, and 93% of the 1736 of a power of ten or more had the right sign. The check of ωB97M-V, whose marks were 2 powers of ten, 50% and 85%, was missed."], "members": [{"member": "n = 1", "note": "[Ir(H₂O)₆]³⁺ + NH₃ ⇌ [Ir(NH₃)(H₂O)₅]³⁺ + H₂O.", "ωB97M-V": 15.1, "PBE0-D3(BJ)": 16.5, "r²SCAN-D4": 15.8, "LC-ωPBE-D3(BJ)": 16.2, "CCSD(T)": 16.3}, {"member": "n = 2", "note": "[Ir(NH₃)(H₂O)₅]³⁺ + NH₃ ⇌ [Ir(NH₃)₂(H₂O)₄]³⁺ + H₂O.", "ωB97M-V": 14.7, "PBE0-D3(BJ)": 16.0, "r²SCAN-D4": 15.3, "LC-ωPBE-D3(BJ)": 15.8, "CCSD(T)": 15.8}, {"member": "n = 3", "note": "[Ir(NH₃)₂(H₂O)₄]³⁺ + NH₃ ⇌ [Ir(NH₃)₃(H₂O)₃]³⁺ + H₂O.", "ωB97M-V": 13.7, "PBE0-D3(BJ)": 15.1, "r²SCAN-D4": 14.4, "LC-ωPBE-D3(BJ)": 14.8, "CCSD(T)": 14.6}, {"member": "n = 4", "note": "[Ir(NH₃)₃(H₂O)₃]³⁺ + NH₃ ⇌ [Ir(NH₃)₄(H₂O)₂]³⁺ + H₂O.", "ωB97M-V": 11.7, "PBE0-D3(BJ)": 12.8, "r²SCAN-D4": 12.0, "LC-ωPBE-D3(BJ)": 12.8, "CCSD(T)": 12.6}, {"member": "n = 5", "note": "[Ir(NH₃)₄(H₂O)₂]³⁺ + NH₃ ⇌ [Ir(NH₃)₅(H₂O)]³⁺ + H₂O.", "ωB97M-V": 11.6, "PBE0-D3(BJ)": 12.7, "r²SCAN-D4": 11.9, "LC-ωPBE-D3(BJ)": 12.7, "CCSD(T)": 12.4}, {"member": "n = 6", "note": "[Ir(NH₃)₅(H₂O)]³⁺ + NH₃ ⇌ [Ir(NH₃)₆]³⁺ + H₂O.", "ωB97M-V": 11.1, "PBE0-D3(BJ)": 12.3, "r²SCAN-D4": 11.4, "LC-ωPBE-D3(BJ)": 12.3, "CCSD(T)": 12.0}], "agreement": {"margin": 0.5, "all methods": {"on_each_member's_sign": {"agree": 6, "disagree": 0}, "on_each_pair's_order": {"agree": 11, "disagree": 0, "too_close_to_tell": 4}}, "PBE0-D3(BJ) against ωB97M-V": {"on_each_member's_sign": {"agree": 6, "disagree": 0}, "on_each_pair's_order": {"agree": 11, "disagree": 0, "too_close_to_tell": 4}, "mean_difference": 1.25, "mean_absolute_difference_as_percent_of_the_mean_size": 9.6, "mean_absolute_difference_in_changes_between_members_as_percent_of_their_mean_size": 8.0}, "r²SCAN-D4 against ωB97M-V": {"on_each_member's_sign": {"agree": 6, "disagree": 0}, "on_each_pair's_order": {"agree": 12, "disagree": 0, "too_close_to_tell": 3}, "mean_difference": 0.483, "mean_absolute_difference_as_percent_of_the_mean_size": 3.7, "mean_absolute_difference_in_changes_between_members_as_percent_of_their_mean_size": 11.2}, "LC-ωPBE-D3(BJ) against ωB97M-V": {"on_each_member's_sign": {"agree": 6, "disagree": 0}, "on_each_pair's_order": {"agree": 11, "disagree": 0, "too_close_to_tell": 4}, "mean_difference": 1.12, "mean_absolute_difference_as_percent_of_the_mean_size": 8.6, "mean_absolute_difference_in_changes_between_members_as_percent_of_their_mean_size": 1.6}, "CCSD(T) against ωB97M-V": {"on_each_member's_sign": {"agree": 6, "disagree": 0}, "on_each_pair's_order": {"agree": 12, "disagree": 0, "too_close_to_tell": 3}, "mean_difference": 0.967, "mean_absolute_difference_as_percent_of_the_mean_size": 7.4, "mean_absolute_difference_in_changes_between_members_as_percent_of_their_mean_size": 8.3}}}, {"quantity": "the product's shortest bond from the centre to that ligand, in Å", "methods_and_checks": ["B3LYP-D4 in C-PCM water, with no outer waters. Each species' form was chosen by ωB97M-V, allowing for outer waters, and so needn't be its lowest without them, or in another method."], "members": [{"member": "n = 1", "note": "In [Ir(NH₃)(H₂O)₅]³⁺.", "B3LYP-D4": 2.052}, {"member": "n = 2", "note": "In [Ir(NH₃)₂(H₂O)₄]³⁺.", "B3LYP-D4": 2.055}, {"member": "n = 3", "note": "In [Ir(NH₃)₃(H₂O)₃]³⁺.", "B3LYP-D4": 2.058}, {"member": "n = 4", "note": "In [Ir(NH₃)₄(H₂O)₂]³⁺.", "B3LYP-D4": 2.062}, {"member": "n = 5", "note": "In [Ir(NH₃)₅(H₂O)]³⁺.", "B3LYP-D4": 2.065}, {"member": "n = 6", "note": "In [Ir(NH₃)₆]³⁺.", "B3LYP-D4": 2.104}]}]}